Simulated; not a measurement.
{"formula": "HgBeS2", "space_group": "I-42d", "property": "point defect", "of": {"defect": "interstitial Be"}, "method": {"name": "DD-RSH-CAM supercell at one k-point, with the atoms held where r²SCAN left them after a search in PBEsol, and corrected for its size", "program": "VASP 6.6.1, with our DFT code for the band gap and the permittivities, and pydefect 0.10.1 for the correction"}, "notes": ["Charges from +2 to 0 were calculated, in a supercell of 48 atoms whose images lie 10.1 Å apart. There, at one mean-value k-point, away from Γ, VASP relaxed seven defect structures with PBEsol, and then, with r²SCAN, the best at each charge that the defect held. A relaxation stops, often at its first step in the second functional, once it is predicted to gain under 4 meV more in the first or 8 meV in the second, and that gain is counted. One that runs out of steps may have up to 50 meV left. The size correction (after Kumagai and Oba) uses a static permittivity of 12.8 to 19.1 by axis.", "VASP then ran DD-RSH-CAM on four of the defect's structures and on the perfect cell, with the atoms held. Those are the states that were stable in r²SCAN or might become so, and the hybrid hasn't tested any other charge. The valence-band top is the perfect cell's highest level, moved by r²SCAN's step from its k-point to the true top, and the gap of 2.8 eV is DD-RSH-CAM's by our DFT code. These values leave out spin–orbit coupling, which hardly changes the ground state's gap. DD-RSH-CAM's share of exact exchange falls from 100% at short range to 15% at long range, which is the inverse of the crystal's electronic permittivity, and is half way between at 0.4 Å.", "Only its likeliest places were calculated, so a lower one may have been missed. Only the nearest neighbours are listed, so longer bonds may be left out.", "The remaining notes are on the crystal's structure and ground state.", "The gap in r²SCAN is typically 20 to 30% too narrow, by our tests."], "caution": "Some of these results are doubtful; see the notes after them.", "values": {"host_band_gap_eV": 2.85, "stable_charges": null, "transition_levels": [{"charges": "+2/0", "above_valence_band_eV": null, "below_conduction_band_eV": null}]}, "structure": {"cell": {"a": 5.481, "c": 10.228}, "sites": [["Hg", "4a", 0, 0, 0], ["Be", "4b", 0, 0, 0.5], ["S", "8d", 0.3182, 0.25, 0.125]], "relaxed_in": "r²SCAN", "starting_structure": "a calculated one from the Alexandria database"}, "ground_state": {"method": "r²SCAN", "program": "our DFT code", "energy_above_hull_meV_per_atom": 45, "magnetic_order": "none"}, "notes_on_the_results": {"notes": ["As the Fermi level rises through the gap, the defect's charge seems to go from +2 to 0. (+2/0) isn't settled: at a charge of +1, the study in r²SCAN, with self-interaction taken out, traps its electron, and the hybrid binds it less than that study does, and by under 0.6 eV if at all, on a structure from that study. Whatever that state's energy, the charges +2 and 0 cross 2.53 eV above the valence-band top and 0.32 eV below the conduction-band bottom. The charge of 0 may not be stable at all, since the state at a charge of +1 may lie lower. No negative state was found to be stable in the gap.", "Counting from the valence-band top, the study from r²SCAN's energies, in HSE06's gap of 2.5 eV, has (+2/+1) at 1.99 eV; (+1/0) unsettled at 2.31 eV. That puts (+2/+1) 0.50 eV below HSE06's conduction-band bottom. That study's energy at a charge of +1 isn't plain r²SCAN's, whose self-interaction tends to spread a carrier. The trapped electron's energy is taken from its orbital, as calculated in the same structure without that carrier. Not all of that study's levels are settled.", "At a charge of +2, it has 3 S at 2.03 Å. At a charge of 0, it has 3 S at 2.17 to 2.21 Å, 1 Hg at 2.24 Å and 1 Be at 2.64 Å.", "With self-interaction taken out, the study in r²SCAN traps an electron 0.50 eV from the conduction-band bottom, at a charge of +1. Methods can differ by half an eV or more on such a carrier, even on one structure.", "No run was made at a negative charge, since the search stops where PBEsol shows no level of the defect's own for more electrons, so such a state isn't ruled out.", "These further numbers aren't settled. A state at a charge of +1 isn't counted, since a carrier is bound less than in r²SCAN with its self-interaction taken out. If it is counted, then by DD-RSH-CAM's own states, at +2, +1 and 0, the metastable (+2/+1) lies 0.23 eV below the conduction-band bottom."], "on_the_method": {"known_error": "This sort of defect wasn't checked systematically, but donors' levels deeper than 0.1 eV were 0.4 eV from measured ones on average, and anion vacancies' 0.2 eV."}}, "run_times": {"this_property": ["Our DFT code, r²SCAN DFPT permittivity and Born charges with their ground state (8 atoms, 5×5×5 k-mesh, further k-points of its own for the field's response): 12 s on 16 vCPUs (AMD EPYC).", "Our DFT code, RPA@r²SCAN dielectric matrix at one q-point with its ground state (8 atoms, 4 k-points, 641 empty bands, 150 eV screening cutoff): 10 s on 16 vCPUs (AMD EPYC).", "Our DFT code, DD-RSH-CAM single point (8 atoms, 75 k-points): 21 s on 16 vCPUs (AMD EPYC).", "Our DFT code, DD-RSH-CAM's screened stand-in single point with band energies (8 atoms, 75 k-points, bands at 1 k-point): 25 s on 16 vCPUs (Intel Xeon).", "Our DFT code, r²SCAN single point (8 atoms, 75 k-points): 5 s on 4 vCPUs (Intel Xeon).", "Our DFT code, HSE06 single point with band energies (8 atoms, 75 k-points, bands at 1 k-point): 31 s on 16 vCPUs (Intel Xeon).", "Our DFT code, r²SCAN single point with band energies (8 atoms, 147 k-points, bands at 4 k-points): 4 s on 4 vCPUs (AMD EPYC 9R45).", "Our DFT code, r²SCAN DFPT Γ-point phonons, permittivity and Born charges with their ground state (8 atoms, 5×5×5 k-mesh, further k-points of its own for the field's response): 23 s on 16 vCPUs (AMD EPYC).", "Our DFT code, r²SCAN DFPT Γ-point phonons with their ground state (8 atoms, 432 k-points): 28 s on 16 vCPUs (AMD EPYC).", "pydefect, finite-size charge corrections, 16 runs: 1 to 3 s each on 4 vCPUs, summing to 37 s.", "Its runs, timed or not, include those on the perfect crystal, and the semilocal search for the defect's structures."]}}